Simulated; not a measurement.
{"property": "hyperfine couplings of a paramagnetic defect, as ESR and ENDOR would see them", "host": "wurtzite ZnO", "formula": "ZnO", "defect": "Li on a site of Zn next to S on a site of O", "symbol": "Li_Zn–S_O", "charge": 0, "spin_S": "1/2", "method": "Every coupling is calculated by DFT, and not measured, in the plane-wave PAW program VASP 6.6.1 (a patched build), with the tensors as in Szász, Hornos, Marsman and Gali (Phys. Rev. B 88, 075202). Each is under its method's name: the screened hybrid HSE06; DD-PBE0, an unscreened hybrid with a share of 1/ε∞ = 0.229 of exact exchange (with ε∞ from r²SCAN in our DFT code); the meta-GGA r²SCAN; or the GGA PBEsol. With less exact exchange a trapped carrier tends to spread further. The cell has 140 sites, on r²SCAN's lattice from our DFT code, with the Γ point alone, a cutoff of 435 eV and the PAW files Li_sv_GW, O, S_GW and Zn_GW. The starting structure and the spin came from an earlier search over sites, shapes and spins, in r²SCAN and HSE06 in our DFT code. HSE06 relaxed it at that spin, aiming at forces under 0.05 eV/Å. Each method was then made self-consistent at that one structure and spin, from HSE06's orbitals. To show the one k-point's error, which is probably smaller in the hybrids, PBEsol was also run on a 2×2×2 Monkhorst–Pack mesh. The contact term includes VASP's perturbative term for the core's polarisation at O, which VASP finds with a GGA's potential in every method. It leaves out the frozen core's polarisation at S and Zn. The calculation is scalar-relativistic, with no spin–orbit coupling, and so has no g shift and no orbital term. It has no vibrations either. Nuclear spins, moments and abundances are from EasySpin's table, after Stone (IAEA INDC(NDS)-0658 and 0650). For Zn the quadrupole moment is from Stone's later table (INDC(NDS)-0833).", "lab_check": "For nuclei other than transition-metal guests' own, the method passed its check against 73 measured couplings of 45 centres: HSE06's median error in a coupling's size was 7%, with 65 within 30%. DD-PBE0's was 7%, r²SCAN's 10% and PBEsol's 19%. HSE06's median error in 16 measured quadrupole couplings' sizes was 8%, and 58 of 71 centres had the point group of their source's model. Signs weren't checked, and many of the measured values were read from abstracts or from others' tables. Another 8 measured centres have no finished calculation.", "known_error": "In tests in HSE06 on a few centres, the largest coupling of the atom with the most spin changed by up to 7% in a cell twice as large (5 centres, in SiC, AlN, Si₃N₄ and HfO₂), by up to 3% with a higher cutoff and finer grids (9 centres), and by under 1% when relaxed further (10). In the first two of those tests, weaker couplings changed by up to 11% and 6%. All of those were at the Γ point. For five more centres in smaller cells of InGaZnO₄, In₂O₃ and ZnO, three of them at a mean-value point, the higher cutoff and finer grids changed none by over 4%. In narrower gaps the spin reaches further, and the errors are larger: for Se⁺ in Si, in PBEsol, 512 sites on a mesh changed the nearest Si's coupling by about 20%, and a weaker one by over a factor of two. Each PAW file was tested on a few small radicals or free ions, against all-electron X2C in PySCF in the same functional, with the coupling's operator by our own code. Each isotope below has VASP's error in a for the worst test with s-like spin, and for the worst with pure p or d spin, whose a comes from polarisation alone, where there was such a test. Those errors are percentages of the all-electron HSE06 value, and a positive one lies on the side away from zero. With p or d spin, much of r²SCAN's and PBEsol's difference from HSE06 in a is this error in the core's treatment, so b and the atoms' spins compare the functionals more fairly. The field gradients weren't tested in that way. Quadrupole couplings of B, Zn, Ga, Ge and In may be somewhat off. Searching 61 defects again, with three times the random moves, found a lower state at 7 of their 183 stable charges (4%).", "definitions": "Couplings are for H = S·A·I, with the state's whole spin S, and include the sign of the isotope's magnetic moment. The isotropic part a is the contact term. The axial part b is half of the dipolar principal value of largest size, so an axial tensor has a + 2b along its axis and a − b across it. At g = 2, 28.0 MHz splits a line by 1 mT. Vzz is the electric field gradient's principal value of largest size, and η is |Vxx − Vyy|/|Vzz|. In the methods other than HSE06, b and Vzz are from the principal values whose axes lie nearest to HSE06's. An atom's spin is the net spin, in electrons, of all the space that is nearer to it than to any other atom, so a vacancy's is shared among its neighbours. The parts by angular momentum are those within its PAW sphere, which misses much of a diffuse orbital and can take in some of a neighbour's. Places are in Å from the defect's middle. They and the axes are in the Cartesian frame of the primitive cell below. A small v is a vacancy.", "notes": ["In the search this charge was never the lowest, at any Fermi level in the gap, so it would be seen only out of equilibrium, as after light or irradiation.", "The quadrupole coupling of Li may be somewhat too large. "], "structure_in_HSE06": {"in_words": "One Li lies 0.55 Å from a 4-fold site of Zn, with 3 O at 1.87 to 1.88 Å and 1 S at 2.43 Å. One S lies on a 4-fold site of O, with 3 Zn at 2.28 to 2.30 Å and 1 Li at 2.43 Å. Those two atoms are 2.43 Å apart.", "atoms_as_element_x_y_z_spin": ["Li 0.00 -1.15 0.40 0.03", "S 0.00 1.15 -0.40 0.60", "O 1.63 -1.60 -0.41 0.05", "O -1.63 -1.59 -0.41 0.05", "O 0.00 -0.64 2.21 0.06", "Zn -1.85 2.26 0.34 0.01", "Zn 1.84 2.26 0.34 0.01", "Zn 0.00 1.19 -2.70 0.02"]}, "spin_on_all_atoms_by_element": {"HSE06": {"Li": 0.03, "O": 0.32, "S": 0.6, "Zn": 0.05}, "DD-PBE0": {"Li": 0.03, "O": 0.33, "S": 0.59, "Zn": 0.05}, "r²SCAN": {"Li": 0.02, "O": 0.5, "S": 0.37, "Zn": 0.11}, "PBEsol": {"Li": 0.01, "O": 0.53, "S": 0.3, "Zn": 0.15}, "PBEsol on the mesh": {"Li": 0.01, "O": 0.51, "S": 0.33, "Zn": 0.14}}, "isotopes": {"³³S": {"I": "3/2", "γ/2π_MHz/T": 3.272, "Q_barn": -0.0678, "natural_abundance_percent": 0.76, "tests_on_radicals": {"with s-like spin": {"all_electron_a_in_HSE06_MHz": 230, "VASP's_error_percent": {"HSE06": 1, "r²SCAN": -3, "PBEsol": 3}}, "with pure p spin": {"all_electron_a_in_HSE06_MHz": 34.3, "VASP's_error_percent": {"HSE06": -1, "r²SCAN": -18, "PBEsol": 18}}, "VASP's_error_in_b_in_HSE06_percent": 0}}, "⁷Li": {"I": "3/2", "γ/2π_MHz/T": 16.548, "Q_barn": -0.04, "natural_abundance_percent": 92.41, "tests_on_radicals": {"with s-like spin": {"all_electron_a_in_HSE06_MHz": 385, "VASP's_error_percent": {"HSE06": -5, "r²SCAN": -7, "PBEsol": -4}}}}, "¹⁷O": {"I": "5/2", "γ/2π_MHz/T": -5.774, "Q_barn": -0.0256, "natural_abundance_percent": 0.038, "tests_on_radicals": {"with s-like spin": {"all_electron_a_in_HSE06_MHz": -275, "VASP's_error_percent": {"HSE06": 3, "r²SCAN": 15, "PBEsol": 6}}, "with pure p spin": {"all_electron_a_in_HSE06_MHz": -58.8, "VASP's_error_percent": {"HSE06": 5, "r²SCAN": 69, "PBEsol": 19}}, "VASP's_error_in_b_in_HSE06_percent": 2}}, "⁶⁷Zn": {"I": "5/2", "γ/2π_MHz/T": 2.669, "Q_barn": 0.122, "natural_abundance_percent": 4.1, "tests_on_radicals": {"with s-like spin": {"all_electron_a_in_HSE06_MHz": 577, "VASP's_error_percent": {"HSE06": -2, "r²SCAN": -1, "PBEsol": 0}}, "VASP's_error_in_b_in_HSE06_percent": 3}}}, "about_the_shells": "No symmetry was imposed on the runs. The approximate point group has those of the crystal's operations that keep the nearby atoms within 0.07 Å (0.2 Å in a flexible network, if its bonds match), and the main spins and their couplings within 15%, in HSE06 or on a mesh if one was run. Spins and tensors are averaged over it, since the supercell and its k-point often have less symmetry than the defect. Where they split like nuclei by more than that, the group found is too low. A shell is the nuclei of one element that lie about as far from the defect's middle and whose principal values match within about 5% of the largest, by symmetry or by chance. Its values are their mean, and its place, neighbours and axis are those of one of them. Only the defect's own atoms, those with the most spin and the most strongly coupled are given, and none that lies nearly as close to the defect's image in the next cell. The values are for one frozen structure, whose spin can be gathered on fewer atoms than ESR finds. A real centre that hops or tunnels between like distortions shows their average, and one on another of the host's sites may differ.", "approximate_point_group": "Cs", "shells": [{"nucleus": "³³S", "count": 1, "role": "the defect's own and the one with the most spin in HSE06", "place_Å": "0.00 1.15 -0.40", "neighbours": "3 Zn at 2.28 to 2.30 Å and 1 Li at 2.43 Å", "spin_on_each_atom": {"HSE06": 0.599, "DD-PBE0": 0.587, "r²SCAN": 0.372, "PBEsol": 0.304, "PBEsol on the mesh": 0.332}, "spin_in_its_sphere_in_HSE06": {"s": 0.013, "p": 0.39}, "isotropic_a_MHz": {"HSE06": 17.4, "DD-PBE0": 15.0, "r²SCAN": 30.9, "PBEsol": 11.8, "PBEsol on the mesh": 12.6}, "axial_b_MHz": {"HSE06": 62.1, "DD-PBE0": 60.9, "r²SCAN": 37.7, "PBEsol": 31.3, "PBEsol on the mesh": 33.4}, "principal_values_in_HSE06_MHz": [142, -44.8, -44.7], "axis_of_b_in_HSE06": "0.00 0.93 -0.38", "quadrupole_coupling_eQVzz/h_MHz": {"HSE06": -33.5, "DD-PBE0": -32.6, "r²SCAN": -15.7, "PBEsol": -11.2, "PBEsol on the mesh": -12.7}, "η_in_HSE06": 0.02}, {"nucleus": "⁷Li", "count": 1, "role": "the defect's own", "place_Å": "0.00 -1.15 0.40", "from_the_nearest_atom_with_the_most_spin_Å": 2.43, "neighbours": "3 O at 1.87 to 1.88 Å and 1 S at 2.43 Å", "spin_on_each_atom": {"HSE06": 0.029, "DD-PBE0": 0.028, "r²SCAN": 0.016, "PBEsol": 0.015, "PBEsol on the mesh": 0.015}, "spin_in_its_sphere_in_HSE06": {"s": -0.001, "p": 0.001}, "isotropic_a_MHz": {"HSE06": -4.69, "DD-PBE0": -4.62, "PBEsol": -1.75, "PBEsol on the mesh": -2.36}, "axial_b_MHz": {"HSE06": 2.07, "DD-PBE0": 2.01, "r²SCAN": 1.14, "PBEsol": 0.88, "PBEsol on the mesh": 0.94}, "principal_values_in_HSE06_MHz": [-6.82, -6.7, -0.55], "axis_of_b_in_HSE06": "0.00 0.95 -0.33", "quadrupole_coupling_eQVzz/h_MHz": {"HSE06": -0.39, "DD-PBE0": -0.39, "r²SCAN": -0.34, "PBEsol": -0.3, "PBEsol on the mesh": -0.31}, "η_in_HSE06": 0.03}, {"nucleus": "¹⁷O", "count": 1, "place_Å": "0.00 -0.64 2.21", "from_the_nearest_atom_with_the_most_spin_Å": 3.17, "neighbours": "1 Li at 1.88 Å and 3 Zn at 1.94 to 1.95 Å", "spin_on_each_atom": {"HSE06": 0.063, "DD-PBE0": 0.064, "r²SCAN": 0.061, "PBEsol": 0.054, "PBEsol on the mesh": 0.062}, "spin_in_its_sphere_in_HSE06": {"s": 0.002, "p": 0.056}, "isotropic_a_MHz": {"HSE06": -12.3, "DD-PBE0": -11.9, "r²SCAN": -12.3, "PBEsol": -6.08, "PBEsol on the mesh": -6.39}, "core's_part_of_a_in_HSE06_MHz": 9.17, "axial_b_MHz": {"HSE06": -10.7, "DD-PBE0": -10.9, "r²SCAN": -10.2, "PBEsol": -8.66, "PBEsol on the mesh": -9.74}, "principal_values_in_HSE06_MHz": [-33.7, -1.61, -1.59], "axis_of_b_in_HSE06": "0.00 -0.63 0.78", "quadrupole_coupling_eQVzz/h_MHz": {"HSE06": 2.69, "DD-PBE0": 2.71, "r²SCAN": 2.94, "PBEsol": 3.01, "PBEsol on the mesh": 2.98}, "η_in_HSE06": 0.38}, {"nucleus": "¹⁷O", "count": 2, "place_Å": "1.63 -1.60 -0.41", "from_the_nearest_atom_with_the_most_spin_Å": 3.19, "neighbours": "1 Li at 1.87 Å and 3 Zn at 1.94 to 1.95 Å", "spin_on_each_atom": {"HSE06": 0.049, "DD-PBE0": 0.05, "r²SCAN": 0.055, "PBEsol": 0.051, "PBEsol on the mesh": 0.053}, "spin_in_its_sphere_in_HSE06": {"s": 0.002, "p": 0.043}, "isotropic_a_MHz": {"HSE06": -9.68, "DD-PBE0": -9.33, "r²SCAN": -10.6, "PBEsol": -5.3, "PBEsol on the mesh": -5.43}, "core's_part_of_a_in_HSE06_MHz": 7.2, "axial_b_MHz": {"HSE06": -8.44, "DD-PBE0": -8.61, "r²SCAN": -9.2, "PBEsol": -8.12, "PBEsol on the mesh": -8.34}, "principal_values_in_HSE06_MHz": [-26.6, -1.28, -1.21], "axis_of_b_in_HSE06": "-0.48 0.88 0.01", "quadrupole_coupling_eQVzz/h_MHz": {"HSE06": 2.7, "DD-PBE0": 2.71, "r²SCAN": 2.84, "PBEsol": 2.93, "PBEsol on the mesh": 2.92}, "η_in_HSE06": 0.28}, {"nucleus": "¹⁷O", "count": 2, "place_Å": "1.64 4.05 -0.40", "from_the_nearest_atom_with_the_most_spin_Å": 3.34, "neighbours": "4 Zn at 1.95 to 1.99 Å", "spin_on_each_atom": {"HSE06": 0.037, "DD-PBE0": 0.038, "r²SCAN": 0.04, "PBEsol": 0.038, "PBEsol on the mesh": 0.038}, "spin_in_its_sphere_in_HSE06": {"s": 0.001, "p": 0.034}, "isotropic_a_MHz": {"HSE06": -6.11, "DD-PBE0": -5.76, "r²SCAN": -6.64, "PBEsol": -3.06, "PBEsol on the mesh": -3.35}, "core's_part_of_a_in_HSE06_MHz": 5.63, "axial_b_MHz": {"HSE06": -6.54, "DD-PBE0": -6.62, "r²SCAN": -6.92, "PBEsol": -6.26, "PBEsol on the mesh": -6.01}, "principal_values_in_HSE06_MHz": [-19.2, 0.45, 0.4], "axis_of_b_in_HSE06": "0.36 0.93 -0.08", "quadrupole_coupling_eQVzz/h_MHz": {"HSE06": -0.68, "DD-PBE0": -0.69, "r²SCAN": -0.77, "PBEsol": -0.77, "PBEsol on the mesh": -0.73}, "η_in_HSE06": 0.35}, {"nucleus": "⁶⁷Zn", "count": 1, "place_Å": "0.00 1.19 -2.70", "from_the_nearest_atom_with_the_most_spin_Å": 2.3, "neighbours": "3 O at 1.93 to 1.95 Å and 1 S at 2.30 Å", "spin_on_each_atom": {"HSE06": 0.016, "DD-PBE0": 0.016, "r²SCAN": 0.014, "PBEsol": 0.015, "PBEsol on the mesh": 0.017}, "spin_in_its_sphere_in_HSE06": {"s": -0.003, "d": 0.014}, "isotropic_a_MHz": {"HSE06": -14.4, "DD-PBE0": -14.3, "r²SCAN": -12.6, "PBEsol": -7.53, "PBEsol on the mesh": -8.03}, "axial_b_MHz": {"HSE06": 2.19, "DD-PBE0": 2.2, "r²SCAN": 1.58, "PBEsol": 1.37, "PBEsol on the mesh": 1.66}, "principal_values_in_HSE06_MHz": [-17.3, -15.8, -9.99], "axis_of_b_in_HSE06": "0.00 0.34 0.94", "quadrupole_coupling_eQVzz/h_MHz": {"HSE06": 17.6, "DD-PBE0": 17.4, "r²SCAN": 13.7, "PBEsol": 12.9, "PBEsol on the mesh": 13.8}, "η_in_HSE06": 0.3}, {"nucleus": "⁶⁷Zn", "count": 2, "place_Å": "1.84 2.26 0.34", "from_the_nearest_atom_with_the_most_spin_Å": 2.28, "neighbours": "3 O at 1.94 to 1.95 Å and 1 S at 2.28 Å", "spin_on_each_atom": {"HSE06": 0.013, "DD-PBE0": 0.013, "r²SCAN": 0.013, "PBEsol": 0.015, "PBEsol on the mesh": 0.016}, "spin_in_its_sphere_in_HSE06": {"s": -0.003, "p": -0.001, "d": 0.013}, "isotropic_a_MHz": {"HSE06": -13.8, "DD-PBE0": -13.7, "r²SCAN": -12.8, "PBEsol": -7.88, "PBEsol on the mesh": -8.05}, "axial_b_MHz": {"HSE06": -1.67, "DD-PBE0": -1.71, "r²SCAN": -1.79, "PBEsol": -1.72, "PBEsol on the mesh": -1.7}, "principal_values_in_HSE06_MHz": [-17.1, -13.0, -11.2], "axis_of_b_in_HSE06": "-0.52 0.28 0.81", "quadrupole_coupling_eQVzz/h_MHz": {"HSE06": 14.3, "DD-PBE0": 14.2, "r²SCAN": 11.2, "PBEsol": 10.7, "PBEsol on the mesh": 11.0}, "η_in_HSE06": 0.46}, {"nucleus": "¹⁷O", "count": 2, "place_Å": "1.63 2.18 -3.07", "from_the_nearest_atom_with_the_most_spin_Å": 3.29, "neighbours": "4 Zn at 1.95 to 1.99 Å", "spin_on_each_atom": {"HSE06": 0.022, "DD-PBE0": 0.023, "r²SCAN": 0.022, "PBEsol": 0.02, "PBEsol on the mesh": 0.023}, "spin_in_its_sphere_in_HSE06": {"s": 0.001, "p": 0.021}, "isotropic_a_MHz": {"HSE06": -2.7, "DD-PBE0": -2.51, "r²SCAN": -2.62, "PBEsol": -0.87, "PBEsol on the mesh": -1.32}, "core's_part_of_a_in_HSE06_MHz": 3.44, "axial_b_MHz": {"HSE06": -4.15, "DD-PBE0": -4.19, "r²SCAN": -3.93, "PBEsol": -3.5, "PBEsol on the mesh": -3.61}, "principal_values_in_HSE06_MHz": [-11.0, 1.51, 1.39], "axis_of_b_in_HSE06": "-0.59 -0.35 0.72", "quadrupole_coupling_eQVzz/h_MHz": {"HSE06": -0.81, "DD-PBE0": -0.81, "r²SCAN": -0.9, "PBEsol": -0.93, "PBEsol on the mesh": -0.86}, "η_in_HSE06": 0.36}], "agreement_between_methods": {"about": "Each is against HSE06. The overlap is 1 − Σ|s − s′|/Σ(|s| + |s′|) over all atoms, and is 1 where their spins are the same. The counts and the mean are over the shells above that have a principal value of 5 MHz or more in HSE06, and the mean is of the changes' sizes, in the principal value whose axis lies nearest to that of HSE06's largest. DD-PBE0 has nearly HSE06's share of exact exchange in this host, so their agreement is little test.", "DD-PBE0": {"overlap_of_the_atoms'_spins": 0.99, "shells_with_the_same_sign_of_a": "8 of 8", "same_strongest_shell": true, "mean_change_in_the_largest_principal_value_percent": 1}, "r²SCAN": {"overlap_of_the_atoms'_spins": 0.76, "shells_with_the_same_sign_of_a": "7 of 7", "same_strongest_shell": true, "mean_change_in_the_largest_principal_value_percent": 9}, "PBEsol": {"overlap_of_the_atoms'_spins": 0.68, "shells_with_the_same_sign_of_a": "8 of 8", "same_strongest_shell": true, "mean_change_in_the_largest_principal_value_percent": 35}}, "host_crystal": {"space_group": "P6_3mc", "primitive_cell_Å": ["3.2354 0.0000 0.0000", "-1.6177 2.8020 0.0000", "0.0000 0.0000 5.2115"], "supercell_matrix": [[2, 4, -1], [1, -3, -1], [-4, -3, -1]], "nearest_image_Å": 12.4}, "run_times": ["a rough start in PBEsol or PBEsol+U, an HSE06 relaxation, and the couplings in HSE06 and then in the three other methods, and in PBEsol on a mesh, in VASP (140 atoms): 4,928 s on 32 vCPUs (Intel Xeon)."]}